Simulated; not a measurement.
{"formula": "In2Se3", "space_group": "P6_1", "property": "lattice thermal conductivity", "of": {"temperature_K": 600}, "method": {"name": "the phonons' Boltzmann equation with three-phonon, four-phonon and isotope scattering, and wave-like tunnelling between branches, on forces from r²SCAN+rVV10", "program": "The DFT code, phono3py 4.13 and FourPhonon 1.3, with our own scripts for the force constants", "known_error": "In our test of r²SCAN near 300 K on 7 crystals with such strongly damped phonons, it was typically a factor of 1.4 from the measured value, and mostly too low."}, "notes": ["The conductivity is a mean over directions, for the perfect lattice as it is at 0 K, whether or not that survives to this temperature.", "The force constants were fitted to the forces in 48 randomly displaced supercells, with Born charges found by perturbation theory with r²SCAN.", "The strongest bonds set the cubic forces' share, which says little of a loosely held atom.", "The carriers' medians are weighted by the heat that each mode carries, and that of the free path needn't be the product of the other two. These medians follow whichever modes still carry the heat, so more scattering can raise them.", "Branches are counted from the lowest at each wavevector.", "The phonons' mesh has 147 wavevectors, and a listed mode's share of the heat is that of all its equivalent wavevectors together. The modes nearest Γ also stand for the longer waves that the mesh misses, so their shares, and those of the lowest frequencies, depend on the mesh. The four-phonon rates are sampled at random, so the lifetime and share of a mode that is scattered mostly that way can be far off.", "Tunnelling between branches is in the conductivity, and is left out of the shares of the heat and of the medians.", "The grains' walls are taken to scatter every phonon. The values by axis within one grain have the bulk crystal's tunnelling.", "An element's sites are numbered in the order in which the structure lists them.", "Wavevectors q are in the reciprocal axes of the conventional cell.", "The remaining notes are on the crystal's structure and ground state.", "The gap in r²SCAN+rVV10 is typically 20 to 30% too narrow, by our tests."], "caution": "Some of these results are doubtful; see the notes after them.", "values": {"conductivity_W_per_m_K": 0.7, "conductivity_by_axis_W_per_m_K": {"a": 0.7, "b": 0.7, "c": 0.7}, "isotopically_pure_conductivity_W_per_m_K": 0.7, "conductivity_in_100_nm_grains_W_per_m_K": 0.53, "conductivity_by_axis_within_one_100_nm_grain_W_per_m_K": {"a": 0.53, "b": 0.53, "c": 0.54}, "frequency_below_which_heat_is_carried_in_100_nm_grains_cm-1": {"50%": 22, "90%": 46}, "percent_of_heat_by_the_lowest_three_branches_in_100_nm_grains": 68, "lattice_thermal_diffusivity_mm2_per_s": 0.49, "isochoric_heat_capacity_MJ_per_m3_K": 1.42, "heat_carriers": {"median_free_path_nm": 30, "median_speed_km_per_s": 1.5, "median_lifetime_ps": 18, "percent_of_heat_capacity_that_carries_half_the_heat": 0.38}, "frequency_below_which_heat_is_carried_cm-1": {"50%": 21, "90%": 37}, "percent_of_heat_by_frequency_cm-1": {"0 to 10": 10, "10 to 20": 37, "20 to 30": 38, "30 to 40": 7, "40 to 50": 2, "50 to 60": 1, "60 to 70": 1, "over 70": 4}, "percent_of_heat_by_branch": {"1": 27, "2": 35, "3": 14, "4": 6, "5": 7, "6": 1, "7 to 90": 11}, "modes_that_carry_the_most_heat": [{"branch": 2, "at": "q = (1/7, 0, 0)", "equivalent_wavevectors": 6, "frequency_cm-1": 12, "speed_km_per_s": 1.5, "lifetime_ps": 64, "percent_of_heat": 11.4}, {"branch": 1, "at": "q = (1/7, 0, 0)", "equivalent_wavevectors": 6, "frequency_cm-1": 12, "speed_km_per_s": 1.6, "lifetime_ps": 50, "percent_of_heat": 9.4}, {"branch": 3, "at": "q = (1/7, 0, 0)", "equivalent_wavevectors": 6, "frequency_cm-1": 22, "speed_km_per_s": 2.6, "lifetime_ps": 17, "percent_of_heat": 8.4}, {"branch": 2, "at": "q = (1/7, 0, 1/3)", "equivalent_wavevectors": 12, "frequency_cm-1": 15, "speed_km_per_s": 1.5, "lifetime_ps": 27, "percent_of_heat": 7.5}, {"branch": 2, "at": "q = (0, 0, 1/3)", "equivalent_wavevectors": 2, "frequency_cm-1": 10, "speed_km_per_s": 1.6, "lifetime_ps": 120, "percent_of_heat": 6.4}, {"branch": 5, "at": "q = (1/7, 0, 1/3)", "equivalent_wavevectors": 12, "frequency_cm-1": 27, "speed_km_per_s": 2.2, "lifetime_ps": 10, "percent_of_heat": 6.3}, {"branch": 1, "at": "q = (1/7, 0, 1/3)", "equivalent_wavevectors": 12, "frequency_cm-1": 15, "speed_km_per_s": 1.5, "lifetime_ps": 20, "percent_of_heat": 5.5}, {"branch": 1, "at": "q = (0, 0, 1/3)", "equivalent_wavevectors": 2, "frequency_cm-1": 9, "speed_km_per_s": 1.5, "lifetime_ps": 71, "percent_of_heat": 3.4}], "heat_capacity_weighted_anharmonic_linewidth_percent_of_frequency": 6.9, "cubic_forces_at_classical_thermal_displacements_percent_of_harmonic": 28, "four_phonon_percent_of_heat_carrying_phonons_scattering": 15, "tunnelling_percent_of_conductivity": 27}, "structure": {"cell": {"a": 7.192, "c": 19.346}, "sites": [["In", "6a", 0.0096, 0.3109, 0], ["In", "6a", 0.0167, 0.6717, 0.1389], ["Se", "6a", 0.0305, 0.6643, 0.3514], ["Se", "6a", 0.0418, 0.6946, 0.0029], ["Se", "6a", 0.0748, 0.346, 0.1462]], "relaxed_in": "r²SCAN+rVV10", "starting_structure": "a measured one from the Crystallography Open Database"}, "ground_state": {"method": "r²SCAN+rVV10", "program": "dft", "energy_above_hull_meV_per_atom": 0, "magnetic_order": "none"}, "notes_on_the_results": {"notes": ["The conductivity would be 14% higher without four-phonon scattering, and unchanged in the relaxation-time approximation.", "Our own correction for the longest sound waves, which phono3py's mesh samples poorly, gives 18% of the conductivity.", "Tunnelling isn't calculated again for the mean values without four-phonon scattering, with one isotope of each element and in grains, but is held at 0.19 W/(m K).", "By the fitted force constants, the lowest optical mode at Γ is 23 cm⁻¹, moving the atoms mostly perpendicular to c, with 54% of its kinetic energy on Se (22% on Se1 and 18% on Se3) and 46% on In (25% on In2 and 21% on In1); and the lowest mode of the waves that double the cell, at A, is 13 cm⁻¹, moving the atoms mostly perpendicular to c, with 52% of its kinetic energy on Se (19% on Se1 and 17% on Se3) and 48% on In (24% on In1 and 24% on In2). Under 40 cm⁻¹ the fit can be off by tens of cm⁻¹, and can hide a weak instability.", "At 600 K its phonons are strongly damped. Heat then also shifts their frequencies, which is left out, and can change the value by a third or more.", "A separate calculation of its harmonic spectrum, by frozen waves, found no imaginary mode at its own wavevectors."]}, "run_times": {"this_property": ["Drawing of randomly displaced supercells: 3 s on 4 vCPUs (Intel Xeon).", "r²SCAN+rVV10 single point, 52 runs: from 26 s (90 atoms, 3 k-points) to 2.9 min (150 atoms, 2×2×2 k-mesh) on 16 vCPUs (AMD EPYC), summing to 59 min.", "r²SCAN DFPT permittivity and Born charges with their ground state (30 atoms, 32 k-points, further k-points of its own for the field's response): 3.5 min on 16 vCPUs (AMD EPYC).", "phono3py and FourPhonon, phonon Boltzmann transport with three-phonon scattering and randomly sampled four-phonon processes, after a fit of force constants to given forces (30 atoms, 147 three-phonon q-points): 6.7 min on 16 vCPUs (Intel Xeon).", "Together these used 18 vCPU-hours."]}}